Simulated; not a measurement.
{"formula": "Na4PmTb3Te8", "space_group": "R-3m", "property": "relaxed structure and formation energy", "method": {"name": "r²SCAN+rVV10", "program": "our DFT code"}, "notes": ["A learned potential took the relaxation's first steps, and DFT finished it. No distortion of lower symmetry was looked for, except any that an order of spins or orbitals brings, so the crystal may be unstable against one.", "The values with spin–orbit coupling rest on a further run, with no atom moved. All the others leave it out. In our tests on six compounds, our DFT code and VASP differed by 0.01 eV per atom on average in the coupling's effect on the formation energy.", "The hull is built from a list of measured and predicted phases of these elements, in the same method. Most of those were relaxed by a learned potential and then loosely by DFT, which in a few left the potential's cell as it was.", "The density takes Pm's mass number as 145.", "A label such as Na1 counts that element's sites, in the structure's order.", "The formation energy is relative to bcc Na, double hcp Pm, hcp Tb (taken without spin, though weak 5d moments would lower that metal by about 20 meV per atom in r²SCAN with 4f frozen) and trigonal Te.", "Our list of phases has no other structure of this formula, so none was compared.", "Pm and Tb are calculated as trivalent, with their 4f electrons held in the core, so those moments and levels are left out. Their PAW files are pslibrary's, regenerated with an added f projector that was set by agreement with VASP.", "Holding 4f in the core leaves false steps in formation energy from one lanthanide to the next. The energy above the hull mostly cancels these steps. A frozen 4f shell overstates the lanthanides' contraction. In our r²SCAN tests against measured cells, insulators' volumes were typically 2% too large with Pr or Nd and 1 to 2% too small with Dy to Tm, against 0.5% too large with Y, La or Lu.", "Promethium has no stable isotope, so this crystal is radioactive.", "The gap in r²SCAN+rVV10 is typically 20 to 30% too narrow, by our tests.", "With spin–orbit coupling a gap in r²SCAN+rVV10 is usually too narrow, so it needn't be nearer the real one than the gap without.", "Its values with spin–orbit coupling are our DFT code's without it, plus the changes that VASP finds in r²SCAN, since our DFT code can't add it with our PAW files that hold 4f electrons in the core."], "caution": "Some of these results are doubtful; see the notes after them.", "structure": {"cell": {"a": 8.85, "c": 22.287}, "sites": [["Na", "3a", 0, 0, 0], ["Na", "9e", 0.5, 0, 0], ["Pm", "3b", 0, 0, 0.5], ["Tb", "9d", 0.5, 0, 0.5], ["Te", "6c", 0, 0, 0.2452], ["Te", "18h", 0.1644, 0.8356, 0.0873]], "relaxed_in": "r²SCAN+rVV10", "before_relaxation": {"source": "a calculated one from the Alexandria database", "space_group": "R-3m", "cell": {"a": 8.926, "c": 22.702}, "sites": [["Na", "3a", 0, 0, 0], ["Na", "9e", 0.5, 0, 0], ["Pm", "3b", 0, 0, 0.5], ["Tb", "9d", 0.5, 0, 0.5], ["Te", "6c", 0, 0, 0.2441], ["Te", "18h", 0.1645, 0.8355, 0.0884]]}}, "values": {"formation_energy_eV_per_atom": -1.575, "energy_above_hull_meV_per_atom": 1, "band_gap_eV": 1.4, "density_g_per_cm3": 5.72, "volume_Å3_per_atom": 31.5, "magnetic_order_without_4f_moments": "none", "formation_energy_with_spin_orbit_eV_per_atom": -1.561, "band_gap_with_spin_orbit_eV": 1.09, "dimensions_of_bonding": 3, "is_polar": false, "nearest_neighbours_Å": {"Tb–Te": 3.09, "Pm–Te": 3.14, "Na–Te": 3.18}, "neighbours": {"Na1": "6 Te at 3.18 Å [NaTe₆ octahedron, angles 87 to 93°]", "Na2": "6 Te at 3.22 Å [NaTe₆ octahedron, angles 87 to 93°]", "Pm": "6 Te at 3.14 Å [PmTe₆ octahedron]", "Tb": "6 Te (4 at 3.09 and 2 at 3.10 Å) [TbTe₆ octahedron]", "Te1": "3 Tb at 3.10 Å and 3 Na at 3.22 Å", "Te2": "2 Tb at 3.09 Å, 1 Pm at 3.14 Å and 3 Na (1 at 3.18 and 2 at 3.22 Å)"}, "lowest_mixture_of_other_formulas": [{"formula": "NaTbTe2", "space_group": "R-3m", "share_of_atoms": 0.75, "formation_energy_eV_per_atom": -1.575, "structure_is_by_analogy": true}, {"formula": "NaPmTe2", "space_group": "R-3m", "share_of_atoms": 0.25, "formation_energy_eV_per_atom": -1.58, "structure_is_by_analogy": true}], "energy_above_that_mixture_meV_per_atom": 1}, "notes_on_the_results": {"notes": ["Through its 6 Te, Na1 shares edges with 6 Na and 6 Tb, and corners with 6 Pm. Through its 6 Te, Na2 shares edges with 6 Na, 2 Pm and 4 Tb, and corners with 6 Tb. Through its 6 Te, Pm shares edges with 6 Na and 6 Tb, and corners with 6 Na. Through its 6 Te, Tb shares edges with 6 Na, 2 Pm and 4 Tb, and corners with 6 Na.", "No moments survive from a start with parallel spins.", "Whether the band gap is direct is left open, since the calculated cell is nearly 4 copies of a smaller one, whose bands it folds together.", "In VASP's r²SCAN, the gap with spin–orbit coupling is 1.13 eV, against 1.43 eV without it. Its band edges weren't searched for again with spin–orbit coupling, so its gap with that may be too wide."], "on_the_method": {"known_error": "On compounds with a large volume per atom in our tests, it missed measured formation enthalpies by 0.06 eV per atom and volumes by 1.7% on average. Its competing phases and elements may have used any of our builds. Put on one zero, their energies agreed within 0.13 meV per atom in nine of ten, but about one magnetic run in fifty ended in another state."}}, "run_times": {"relaxation_and_ground_state": ["The learned potential PET-OMat, first guess at the structure, which DFT may not use (16 atoms): 6 s on 4 vCPUs (AMD EPYC).", "Our DFT code, r²SCAN+rVV10 single point (16 atoms, 25 k-points, spin-polarised): 19 s on 4 vCPUs (Intel Xeon).", "Our DFT code, r²SCAN+rVV10 single point (16 atoms, 108 k-points): 18 s on 16 vCPUs (Intel Xeon).", "Our DFT code, r²SCAN+rVV10 relaxation (16 atoms, 25 k-points, 6 steps): 16 s on 16 vCPUs (Intel Xeon).", "Our DFT code, r²SCAN+rVV10 single point with band energies (16 atoms, 25 k-points, bands at 35 k-points): 12 s on 16 vCPUs (Intel Xeon).", "Our DFT code, r²SCAN+rVV10 single point with band energies (16 atoms, 25 k-points, bands at 3 k-points): 20 s on 4 vCPUs (Intel Xeon)."]}}